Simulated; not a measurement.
{"step": "H in the O vacancy → the vacancy + H on a nearby anion, in a cell of charge +1", "site": "a vacancy of O", "place": "2.0 Å into the amorphous InGaZnO₄ from interface 2, amorphous InGaZnO₄ over amorphous HfO₂", "stack": "amorphous HfO₂ on amorphous InGaZnO₄", "series": ["the reactions of one O vacancy (at O133, a vacancy of O) in a stack of amorphous HfO₂ on amorphous InGaZnO₄, by the reagent", "the step H in the O vacancy → the vacancy + H on a nearby anion, in a cell of charge +1, at the O vacancy of amorphous InGaZnO₄ in a stack of amorphous HfO₂ on amorphous InGaZnO₄, by its depth at interface 2, amorphous InGaZnO₄ over amorphous HfO₂", "H in the O vacancy → the vacancy + H on a nearby anion, in a cell of charge +1, at the vacancy that O133 leaves in a stack of amorphous HfO₂ on amorphous InGa₃Zn₂O₈, and in stacks made from the same glass, by the channel's share of In among In and Ga"], "model": "The clean cell has 260 atoms and is 11.0 × 11.0 Å in the plane. It repeats 14 Å of amorphous InGaZnO₄ and 12 Å of amorphous HfO₂, with no vacuum. The periodic stack has 14 Å of amorphous InGaZnO₄ and 12 Å of amorphous HfO₂, with two abrupt interfaces and no hydrogen. Both glasses were melted and quenched together, with walls to keep their cations from mixing, on the learned potential NEP89, and then annealed on the learned potential PET-MAD, while a restraint kept the layers from polarising along the normal. This one was chosen from 8 that r²SCAN relaxed, by their energies, gaps, built-in fields and odd coordinations. r²SCAN aged it by keeping whichever of 280 local disturbances lowered it, and relaxed its atoms and its period at a fixed area. It is one model of many possible local structures.", "method": "Plane-wave PAW DFT in our DFT code, with waves that fade out about a cutoff of 510 eV and end at 561, the one k-point (¼, ¼, ¼) and 0.01 eV of Gaussian smearing. A model of springs sketched routes for this step, with its possible partners and the sides from which they meet. A learned potential followed those, and proposed 4 routes. The meta-GGA r²SCAN took a single point at each one's top, and relaxed the ends of each, with all atoms free in a fixed lattice. It ran a climbing-image nudged elastic band of five inner images on 2 of them, and the one with about the lowest top is given, with a preference for the named bonds and for low ends. The screened hybrid HSE06 then relaxed that route's ends and band again. The values in the double range-separated hybrid HISS are single points on HSE06's structures. A charge's periodic images are removed by this study's own solution of Komsa and Pasquarello's model for layered dielectrics. A band edge is the bulk's in the same functional, lined up by the potential in its layer. Every functional's start, top and end were solved with a search for lower electronic states. This is one step at one site of one model, and another mechanism can be lower. The energies have no vibrations, tunnelling or temperature.", "known_errors": "Against 10 measured activation energies of H₂'s reaction with dangling bonds and of the H's loss, with zero-point terms, HSE06 was 0.35 eV off on average (16% of their size). That missed our marks, but beat predicting no change between like cases. The others' mean misses were: HISS 0.36 eV (17%), r²SCAN 0.39 eV (18%). At the Si and Ge of a channel, its barriers counted from H₂ in the gas were on average 0.33 eV too low (21%), and its energies to free an H atom 0.48 eV too high (18%). Some of the measured barriers count from H₂ dissolved in the oxide, which could move that first error by 0.1 eV (6%) either way. Those are all in Si, SiGe, SiC or SiO₂, and no other material's, passivant's or step's energy was checked. In 162 cases drawn at random, a wider search from another seed found a top over 0.1 eV lower in r²SCAN for 11, by up to 1.05 eV (65% of its barrier). In 124 cases, VASP's r²SCAN barrier on the same structures differed by 0.01 eV on average (0.9%).", "notes": ["In r²SCAN another route's start, with the reactants placed otherwise, lies 0.11 eV under this one's, so the barrier from there is that much higher."], "conventions": "The reaction energy is the end's less the start's. Each is this route's own local minimum, with the reactants or the products side by side, and their lowest form can lie well under it. Atoms keep their numbers in the clean stack, but for added ones and the site's own H, which follow those, and z runs across the layers. Each near atom is given in one periodic image, so a bond may cross the cell's edge. An IAO charge is an atom's charge in our DFT code's intrinsic atomic orbitals. This thin cell's gap is wider than the bulk's, so it can hold a carrier on atoms that it would leave in a thick layer.", "bonds_in_HSE06": {"broken": ["Ga13–O206", "In38–O203", "In38–H261", "Zn43–H261", "Zn56–O118"], "formed": ["Ga10–In38", "Ga13–O107", "In32–O231", "O203–H261"]}, "barrier_eV": {"HSE06": 1.17, "HISS": 1.34, "r²SCAN": 1.16}, "reverse_barrier_eV": {"HSE06": 1.63, "HISS": 1.63, "r²SCAN": 1.57}, "reaction_energy_eV": {"HSE06": -0.46, "HISS": -0.29, "r²SCAN": -0.4}, "agreement_of_the_functionals": {"spread_of_the_barrier": "0.18 eV, or 15% of HSE06's barrier", "all_give_the_reaction_energy_one_sign": true}, "paths": {"HSE06": {"distance_along_it_angstrom": [0.0, 1.17, 2.25, 3.06, 4.22, 5.59, 6.63], "uncorrected_energy_eV": [0.0, 0.21, 0.2, 0.26, 1.17, -0.43, -0.46], "lengths_angstrom": {"Ga10–In38": [3.2, 3.13, 3.25, 3.35, 3.33, 2.76, 2.73], "Ga10–H261": [2.5, 1.98, 1.78, 1.74, 2.04, 2.37, 2.38], "Ga13–O107": [3.03, 3.01, 3.01, 3.14, 3.2, 2.85, 2.05], "Ga13–O206": [2.02, 2.04, 2.04, 2.03, 2.03, 2.05, 2.68], "In32–O231": [2.9, 2.88, 2.85, 2.95, 3.01, 2.78, 2.39], "In38–O203": [2.25, 2.64, 3.47, 3.86, 3.24, 3.2, 3.2], "In38–H261": [1.9, 1.82, 1.81, 1.77, 1.84, 2.75, 2.81], "Zn43–H261": [1.9, 2.57, 2.97, 3.33, 3.91, 4.46, 4.4], "Zn56–O118": [2.25, 2.64, 3.05, 2.97, 2.8, 2.8, 2.76], "O203–H261": [2.7, 2.5, 2.64, 2.49, 1.43, 0.99, 0.99]}}, "r²SCAN": {"distance_along_it_angstrom": [0.0, 1.47, 2.89, 4.42, 5.25, 6.22, 7.05], "uncorrected_energy_eV": [0.0, 0.24, 0.12, 1.16, 0.05, -0.41, -0.41], "lengths_angstrom": {"Ga10–In38": [3.21, 3.14, 3.31, 3.29, 3.08, 2.72, 2.73], "Ga10–H261": [2.54, 1.9, 1.69, 2.0, 2.3, 2.38, 2.39], "Ga13–O107": [2.99, 2.96, 3.04, 3.18, 3.08, 2.65, 2.04], "Ga13–O206": [2.03, 2.05, 2.02, 2.03, 2.04, 2.08, 2.64], "In32–O231": [2.86, 2.83, 2.84, 2.98, 2.95, 2.59, 2.4], "In38–O203": [2.25, 2.82, 3.87, 3.27, 3.15, 3.26, 3.19], "In38–H261": [1.92, 1.83, 1.83, 1.86, 2.46, 2.84, 2.8], "Zn43–H261": [1.88, 2.71, 3.21, 3.91, 4.3, 4.49, 4.39], "Zn56–O118": [2.24, 2.78, 3.1, 2.86, 2.81, 2.83, 2.69], "O203–H261": [2.74, 2.53, 2.7, 1.44, 0.98, 0.99, 0.99]}}}, "hydrogen's_vibrations_in_r²SCAN": {"moving_atoms_with_all_others_held": ["H261"], "harmonic_modes_per_cm": {"start": [667, 1016, 1314], "top": ["898i", 802, 1121], "end": [890, 1278, 2993]}, "zero_point_energy_to_add_eV": {"barrier": {"H": -0.067, "D": -0.047}, "reverse_barrier": {"H": -0.201, "D": -0.142}, "reaction_energy": {"H": 0.134, "D": 0.095}}}, "rates": {"about": "Estimates as (kT/h) exp(−barrier/kT), with any zero-point term above, and with no entropy or tunnelling. They are for atoms that already lie as at that end, so the supply of a reactant isn't in them. A barrier under 0.15 eV has none, nor has a path with no top between its ends, or an end that is held or that lies over a dip. The isotope ratio is from the harmonic partition functions of the modes above. An error of 0.1 eV is a factor of 18 at 125 °C, and of 6 at 400 °C.", "forward at 125 °C": {"log10_per_second": {"HSE06": -1.0, "HISS": -3.2, "r²SCAN": -0.9}, "spread_in_decades": 2.3, "rate_over_that_with_D_for_every_moving_H": 1.9}, "forward at 400 °C": {"log10_per_second": {"HSE06": 4.9, "HISS": 3.6, "r²SCAN": 5.0}, "spread_in_decades": 1.4, "rate_over_that_with_D_for_every_moving_H": 1.6}, "reverse at 125 °C": {"log10_per_second": {"HSE06": -5.2, "HISS": -5.2, "r²SCAN": -4.4}, "spread_in_decades": 0.8, "rate_over_that_with_D_for_every_moving_H": 5.4}, "reverse at 400 °C": {"log10_per_second": {"HSE06": 2.4, "HISS": 2.4, "r²SCAN": 2.9}, "spread_in_decades": 0.5, "rate_over_that_with_D_for_every_moving_H": 2.7}}, "electrons_in_HSE06": {"gap of amorphous InGaZnO₄, eV": 2.62, "start": {"iao_charges": {"H261": -0.3, "Ga7": 1.01, "Ga10": 1.08, "Zn43": 1.52, "In38": 1.1, "O203": -0.78}}, "top": {"iao_charges": {"H261": 0.11, "Ga7": 1.05, "Ga10": 1.06, "Zn43": 1.51, "In38": 0.74, "O203": -0.77}, "localised orbitals over the valence edge of amorphous InGaZnO₄": [{"eV": 1.39, "spin": "both", "filling": 1.0, "largest_shares": {"H261": 0.22, "O203": 0.21, "In38": 0.15, "O98": 0.06}}]}, "end": {"iao_charges": {"H261": 0.37, "Ga7": 1.02, "Ga10": 0.74, "Zn43": 1.5, "In38": 0.8, "O203": -0.71}, "localised orbitals over the valence edge of amorphous InGaZnO₄": [{"eV": 0.84, "spin": "both", "filling": 1.0, "largest_shares": {"Ga10": 0.2, "In38": 0.19, "O98": 0.1, "O203": 0.06}}]}}, "ends_in_HSE06": {"start": [{"atom": "H261", "bonds_angstrom": {"Zn43": 1.9, "In38": 1.903}, "bond_angles_degrees": [105.8]}, {"atom": "Ga7", "bonds_angstrom": {"O107": 1.795, "O74": 1.809, "O225": 1.871, "O181": 1.902}, "bond_angles_degrees": [89.2, 95.6, 99.3, 99.8, 119.1, 138.8]}, {"atom": "Ga10", "bonds_angstrom": {"O203": 1.81, "O233": 1.852, "O222": 1.857, "O107": 1.865}, "bond_angles_degrees": [82.8, 95.8, 99.7, 114.7, 131.6, 133.2]}, {"atom": "Zn43", "bonds_angstrom": {"H261": 1.9, "O81": 1.931, "O69": 1.969, "O228": 1.996, "O181": 2.193}}, {"atom": "In38", "bonds_angstrom": {"H261": 1.903, "O98": 2.091, "O134": 2.161, "O203": 2.247, "O62": 2.312, "O228": 2.362}}, {"atom": "O203", "bonds_angstrom": {"Ga10": 1.81, "Ga6": 1.912, "In38": 2.247}, "bond_angles_degrees": [103.8, 116.1, 134.2]}], "end": [{"atom": "H261", "bonds_angstrom": {"O203": 0.987}}, {"atom": "Ga7", "bonds_angstrom": {"O74": 1.81, "O107": 1.829, "O225": 1.851, "O181": 1.879}, "bond_angles_degrees": [88.7, 93.4, 99.2, 101.9, 113.7, 145.7]}, {"atom": "Ga10", "bonds_angstrom": {"O233": 1.862, "O203": 1.927, "O222": 1.96, "O107": 2.123, "In38": 2.729}}, {"atom": "Zn43", "bonds_angstrom": {"O81": 1.896, "O69": 1.926, "O228": 2.014, "O181": 2.295}, "bond_angles_degrees": [83.2, 85.9, 92.1, 107.8, 134.6, 159.5]}, {"atom": "In38", "bonds_angstrom": {"O98": 2.03, "O134": 2.274, "O228": 2.314, "O62": 2.373, "Ga10": 2.729}}, {"atom": "O203", "bonds_angstrom": {"H261": 0.987, "Ga6": 1.876, "Ga10": 1.927}, "bond_angles_degrees": [105.1, 107.5, 132.0]}]}, "near_atoms_in_HSE06_angstrom": {"start": {"H261": [-0.12, -1.82, -0.99], "O203": [-0.42, 0.72, -0.11], "In38": [1.26, -0.52, -0.94], "Ga10": [-1.91, -0.09, -0.75], "O123": [1.33, -0.17, 1.76], "Ga6": [-0.61, 2.55, 0.39], "O62": [1.04, 1.2, -2.48], "O107": [-2.17, -1.23, -2.21], "O134": [3.03, 0.62, -0.43], "O228": [2.14, -2.23, 0.42], "O222": [-2.92, -0.98, 0.52], "O233": [-2.31, 1.22, -2.0], "Ga16": [0.69, 0.98, 2.99], "O69": [-0.4, -2.95, 1.51], "O234": [0.95, 3.35, -0.29], "O118": [-0.28, 2.35, 2.25], "O98": [1.95, -1.34, -2.74], "In36": [-2.25, -3.09, 0.68], "Zn43": [0.59, -3.36, -0.14], "O75": [-1.49, 3.33, -1.23], "Ga7": [-1.3, -2.79, -2.43], "O181": [-1.3, -4.05, -1.01], "O93": [-3.18, 2.26, 0.69], "Zn56": [-1.88, 1.75, 3.7], "O231": [-4.47, 0.01, -1.53], "In32": [-3.6, 2.77, -1.38], "Hf152": [-3.29, 0.17, -3.5], "O74": [0.01, -3.48, -3.47], "Ga13": [-4.69, -1.57, -0.56], "O206": [-5.49, -1.07, 1.23]}, "top, those over 0.1 Å from the start": {"H261": [0.0, 0.0, 0.0], "O203": [-0.96, 0.93, 0.52], "In38": [1.3, -0.81, -1.03], "O123": [1.38, -0.07, 1.81], "Ga6": [-0.58, 2.73, 0.48], "O62": [1.02, 1.14, -2.56], "O107": [-1.95, -1.21, -2.14], "O134": [3.09, 0.5, -0.51], "O228": [2.08, -2.39, 0.49], "Ga16": [0.74, 1.12, 3.01], "O69": [-0.45, -2.93, 1.67], "O234": [0.93, 3.29, -0.44], "O118": [0.18, 2.66, 2.24], "O98": [1.98, -1.54, -2.78], "Zn43": [0.7, -3.83, 0.39], "O181": [-1.13, -3.96, -0.94], "O93": [-3.49, 2.36, 0.71], "Zn56": [-1.95, 1.73, 3.8], "O231": [-4.42, -0.1, -1.6]}, "end, those over 0.1 Å from the start": {"H261": [-0.11, 0.5, 0.98], "O203": [-0.92, 0.89, 0.56], "In38": [1.18, -0.84, -1.13], "Ga10": [-1.49, -0.39, -0.75], "O123": [1.23, -0.04, 1.76], "Ga6": [-0.65, 2.75, 0.47], "O62": [1.06, 1.08, -2.52], "O107": [-2.61, -1.52, -2.16], "O134": [2.96, 0.43, -0.52], "O222": [-2.91, -1.08, 0.4], "O233": [-2.0, 0.91, -1.98], "Ga16": [0.73, 1.15, 3.09], "O234": [0.88, 3.26, -0.45], "O118": [0.11, 2.64, 2.24], "O98": [2.1, -1.56, -2.79], "Zn43": [0.72, -3.76, 0.24], "O75": [-1.59, 3.25, -1.26], "Ga7": [-1.41, -2.87, -2.46], "O181": [-1.2, -4.03, -0.99], "O93": [-3.4, 2.27, 0.73], "Zn56": [-2.01, 1.73, 3.77], "O231": [-4.45, 0.21, -1.56], "In32": [-3.64, 2.45, -1.35], "Ga13": [-4.29, -1.6, -0.98], "O206": [-5.6, -1.04, 1.29]}}, "other_routes_in_r²SCAN": ["Its top lies 0.26 eV over the given one's."], "run_times": ["r²SCAN relaxation in our DFT code (260 atoms): 120 s on 16 vCPUs (AMD EPYC).", "r²SCAN single point with a search for lower states in our DFT code, 4 runs (260 atoms): 162 to 396 s each on 32 vCPUs (AMD EPYC, Intel Xeon).", "sketches of the reaction's routes from a model of springs: 5 s on 2 vCPUs (AMD EPYC).", "searches for saddles and their ends with a learned potential, and not DFT (260 atoms): 74 s on one shared H100.", "r²SCAN single point in our DFT code, 4 runs (260 atoms): 63 to 90 s each on 16 vCPUs (AMD EPYC).", "r²SCAN relaxation of a reaction's end in our DFT code, 8 runs (260 atoms): 137 to 326 s each on 16 vCPUs (AMD EPYC, Intel Xeon).", "r²SCAN elastic band in our DFT code, 2 runs (260 atoms): 640 to 907 s each on 32 vCPUs (AMD EPYC, Intel Xeon).", "HSE06 relaxation in our DFT code (260 atoms): 395 s on 32 vCPUs (AMD EPYC).", "HSE06 single point with a search for lower states in our DFT code (260 atoms): 70 s on one H100.", "HSE06 relaxation of a reaction's end in our DFT code, 2 runs (260 atoms): 18 to 32 s each on one H200.", "HSE06 elastic band in our DFT code (260 atoms): 183 s on one H200.", "HSE06 single point with a search for lower states in our DFT code, 3 runs (260 atoms): 64 to 69 s each on one H200.", "HISS single point with a search for lower states in our DFT code, 4 runs (260 atoms): 95 to 131 s each on one H200.", "r²SCAN displacements of hydrogen in our DFT code, 3 runs (260 atoms): 393 to 703 s each on 16 vCPUs (Intel Xeon)."]}